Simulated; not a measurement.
{"formula": "TlMnTiCl6", "space_group": "Cc", "property": "magnetic ground state among collinear orders", "method": {"name": "r²SCAN+U+rVV10 (U = 1.7 eV on Mn and 1.4 eV on Ti)", "program": "dft", "known_error": "On oxides and halides with a U in our tests, it told rightly whether a magnet has a net moment or is an antiferromagnet in 158 of 184, missed measured ordered moments by 0.3 μB on average, and gave an order to 10 of 11 that really have none. Its competing phases and elements may have used any of our builds. Put on one zero, their energies agreed within 0.13 meV per atom in nine of ten, but about one magnetic run in fifty ended in another state."}, "notes": ["The moments are spins alone, and a site's is that within a sphere whose radius is about 0.4 of its atom's shortest bond.", "The values with spin–orbit coupling rest on a further run, with no atom moved and the spins started along c. All the others leave it out.", "The crystal's structure is within 0.1 Å of space group P-31c.", "In our tests on five chlorides and bromides, the gap in r²SCAN with a U was up to 1.5 eV too narrow.", "With a U, an order of the d orbitals can distort a crystal far more than it really does."], "caution": "Some of these results are doubtful; see the notes after them.", "values": {"magnetic_order": "ferromagnetic", "kind_of_order_is_decided_in_this_method": false, "net_moment_μB_per_formula_unit": 6.0, "magnetisation_T": 0.28, "site_moments_μB": {"Mn": 4.48, "Ti": 0.85}, "with_spin_orbit": {"sizes_of_spin_moments_μB": {"Mn": 4.48, "Ti": 0.85}, "net_spin_moment_μB_per_formula_unit": 6.0}, "without_it_on_the_same_k_points": {"sizes_of_spin_moments_μB": {"Mn": 4.48, "Ti": 0.85}, "net_spin_moment_μB_per_formula_unit": 6.0}, "list_of_orders": [{"order": "parallel spins", "energy_meV_per_magnetic_atom": 0}, {"order": "spins opposed in none of the Mn–Ti pairs at 3.73 Å, none at 3.78 Å and half at 6.81 Å", "energy_meV_per_magnetic_atom": 0.0}, {"order": "spins opposed in none of the Mn–Ti pairs at 3.73 Å, none at 3.78 Å and all at 6.81 Å", "energy_meV_per_magnetic_atom": 0.1}, {"order": "spins opposed in none of the Mn–Ti pairs at 3.73 Å, all at 3.78 Å and half at 6.81 Å", "energy_meV_per_magnetic_atom": 0.3}, {"order": "spins opposed in all of the Mn–Ti pairs at 3.73 Å, none at 3.78 Å and half at 6.81 Å", "energy_meV_per_magnetic_atom": 3.0}, {"order": "Mn opposed to Ti (spins opposed in all of the Mn–Ti pairs at 3.73 Å, all at 3.78 Å and all at 6.81 Å)", "energy_meV_per_magnetic_atom": 3.2}]}, "structure": {"cell": {"a": 6.493, "b": 11.254, "c": 13.61, "beta": 90.1}, "sites": [["Tl", "4a", 0, 0.0005, 0], ["Mn", "4a", 0.0064, 0.3351, 0.75], ["Ti", "4a", 0.002, 0.3328, 0.25], ["Cl", "4a", 0.1247, 0.495, 0.144], ["Cl", "4a", 0.1813, 0.189, 0.1474], ["Cl", "4a", 0.1976, 0.1841, 0.6465], ["Cl", "4a", 0.3086, 0.3148, 0.3529], ["Cl", "4a", 0.3209, 0.3095, 0.856], ["Cl", "4a", 0.3756, 0.0068, 0.853]], "relaxed_in": "r²SCAN+U+rVV10 (U = 1.7 eV on Mn and 1.4 eV on Ti)", "starting_structure": "a calculated one from the Alexandria database"}, "ground_state": {"method": "r²SCAN+U+rVV10", "program": "dft", "energy_above_hull_meV_per_atom": 24}, "notes_on_the_results": {"notes": ["By their coarse meshes of k-points, the list's energies can be several meV off.", "The crystal's relaxation began in space group P-31c with 18 atoms in the primitive cell, and didn't keep that symmetry.", "The magnetic order is undecided, since the lowest states are too close to rank with confidence. One of them has opposed spins and no net moment, and the values are for another.", "This is the lowest state found from 22 collinear starts. The list's distances and energies, per Mn or Ti atom, are from rougher runs with fewer k-points, on the structure relaxed from parallel spins. The gap depends on the order: in r²SCAN+U+rVV10 and on the same k-points, another state, with opposed spins and no net moment, has a gap that is 0.07 eV wider. In the rougher runs, an opposed order at +1.7 meV per Mn or Ti atom has a gap in r²SCAN+U+rVV10 that is 0.18 eV wider than parallel spins'. The list leaves out further states, from +0.8 up.", "The electrons with a U may settle in several states, and this is the lowest that a search found in this cell. The orbitals with a U have less symmetry than the starting structure, and the atoms were free to follow."]}}